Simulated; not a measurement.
{"step": "Ir(CH2CHCHCH2)* → Ir(CH2CHCHCH)* + H*", "face": "Ir(100)", "about": "Part of a network of reactions for the thermal atomic layer deposition of Ir on itself. The slab was cut from the crystal at rev-vdW-DF2's lattice (a = 3.859 Å), and is 7.7 Å thick, with its lowest 60% of atoms held. In rev-vdW-DF2 its surface energy is 22% above that of the lowest face that was tried, (111). In rev-vdW-DF2's tests of this slab with Cl, CO and an adatom, a finer k-mesh than the energies' moved an energy of adsorption by up to 0.009 eV (0.5%), a wider cell (where the site was the same) by 0.02 eV (0.9%), and more held layers by 0.06 eV (3.3%), where the percentages are of those energies' mean size. This face is as it was cut. A real clean Ir(100) takes on a denser, nearly hexagonal top layer, which many adsorbates undo, and which wasn't calculated.", "method": "Plane-wave PAW DFT in our DFT code. rev-vdW-DF2 made the structures and vibrations, from starts that learned potentials proposed, and r²SCAN+rVV10, optB88-vdW and RPBE are single points on those structures. optB88-vdW is close kin to rev-vdW-DF2, so their agreement shows little, and RPBE has no dispersion, so it binds large fragments too weakly. A star marks what is adsorbed. Each fragment is alone in its cell on a clean face, where a film that grows is crowded and rough. Energies are electronic, with no zero-point energy unless they say so. The slab is Ir80, with its lowest 48 atoms held, in a cell of 1.19 nm² by 25 Å, with a dipole correction. Its k-mesh is 2×2 shifted for structures and 3×3 shifted for energies, which are extrapolated from a Gaussian smearing of 0.2 eV. Each energy had a search for lower electronic states. rev-vdW-DF2's also tested for a magnet, and the other methods have spin only where it found one. Wavenumbers are with the slab held still, so by the reduced mass the stretch of a bond to one of its atoms is too low, by up to about half where that atom is much the lighter. Reactants and products are each at their lowest found, and apart, from runs that aren't among those timed here. Atoms count as bonded within 1.22 times the sum of their covalent radii plus 0.1 Å, and hollows of different stacking aren't told apart.", "search": "The learned potential PET-MAD began 18 scans and 40 guesses with the bonds half made, and refined the lowest, which it also tried at 24 other places. Another learned potential climbed from 32 copies of the lowest tops. DFT tried 2 of the lowest paths, and a lower one may exist. Moves between sites and conformers are taken to be faster than the step. One calculator jumped between all these structures, which is the likely cause of any warning on its trajectory's energy.", "known_errors": ["Against 15 barriers of small molecules on Ru, Rh, Ir and NiAl, derived from measurements (three are those of functionals that match molecular beams, one of them RPBE), the mean absolute error was 0.41 eV (46% of the mean size) in rev-vdW-DF2, 0.50 (55%) in r²SCAN+rVV10, 0.35 (39%) in optB88-vdW and 0.16 (18%) in RPBE. On average rev-vdW-DF2 put the 7 from the gas 0.56 eV (77%) too low, the 5 splittings on the surface 0.29 eV (31%) too low and the 3 recombinations 0.28 eV (22%) too high. In rev-vdW-DF2, 29 differences between them of over 0.2 eV (0.87 on average) were 58% off, and 86% had the right sign. So rev-vdW-DF2 missed our pass mark (0.2 eV and 25%, with differences under 50% off and 85% right in sign). RPBE met it. Trends between faces are barely tested. No measured case had a halogen, a precursor or a large ligand, or was on Mo or a silicide.", "In all 26 whole reactions that were checked against tabulated enthalpies (of metal halides, carbonyls and RuO₄), all four methods put the way from the gaseous precursor to the film too far uphill, by a mean 1.6 to 1.9 eV a molecule (47% to 57% of the mean size). Their spread doesn't show this error, and how it's shared among the steps is unknown.", "A random 162 steps were searched again on PET-MAD alone, about three times as hard and from another seed. In rev-vdW-DF2 its top was over 0.1 eV lower (about 14% of a typical barrier) in 24, and that much higher in 11. Only 10 of the lower ones were converged saddles that lead to the products, and those were at most 0.5 eV lower.", "As a test of the program alone, VASP made r²SCAN+rVV10 single points on the same structures for 1099 steps of smaller fragments without spin. Its barriers differed from our DFT code's by a mean 0.004 eV (0.6% of their mean size), and by at most 0.03."], "outcome": "The top is a saddle that was converged on DFT's forces, with a negative curvature along its mode. DFT relaxations from its two sides gave the structures before and after it. Those could stop at 0.05 eV/Å, so either may be a shelf and no true minimum.", "top_above_the_reactants_eV": {"rev-vdW-DF2": 0.45, "r²SCAN+rVV10": 0.38, "optB88-vdW": 0.54, "RPBE": 0.65, "range": "0.27 eV, 53% of their mean size (0.16 eV without RPBE)"}, "reaction_energy_eV": {"rev-vdW-DF2": -0.11, "r²SCAN+rVV10": -0.2, "optB88-vdW": -0.02, "RPBE": 0.03, "range": "0.23 eV, of values near zero (0.18 eV without RPBE)", "signs": "too near zero to tell"}, "rates": {"about": "By transition-state theory, at kT/h over the highest in free energy of the top and the two sides, with no tunnelling, diffusion or count of equivalent paths. Where two fragments meet, a constant is per site, and is to be multiplied by both coverages. The adsorbate's atoms vibrate harmonically on a rigid slab, with imaginary modes and those under 50 cm⁻¹ raised to that, which understates the entropy of what is loosely bound.", "°C": [200, 300, 400], "forward": {"rev-vdW-DF2_zero_point_change_to_the_top_eV": -0.16, "rev-vdW-DF2_prefactor_over_the_top_at_300_°C_per_s": "4.7e+12", "log10_rate_constant_per_s": {"rev-vdW-DF2": [9.5, 10.1, 10.5], "r²SCAN+rVV10": [10.3, 10.8, 11.1], "optB88-vdW": [8.6, 9.3, 9.9], "RPBE": [7.4, 8.4, 9.1], "range": [2.9, 2.4, 2.0], "range_without_RPBE": [1.7, 1.5, 1.2]}}, "backward": {"rev-vdW-DF2_zero_point_change_to_the_top_eV": 0.01, "rev-vdW-DF2_prefactor_over_the_top_at_300_°C_per_s": "6.7e+12", "log10_rate_constant_per_s": {"rev-vdW-DF2": [6.7, 7.8, 8.6], "r²SCAN+rVV10": [6.5, 7.7, 8.5], "optB88-vdW": [6.7, 7.8, 8.6], "RPBE": [6.1, 7.3, 8.2], "range": [0.6, 0.5, 0.4], "range_without_RPBE": [0.2, 0.1, 0.1]}}}, "in_rev-vdW-DF2": {"apart": {"Ir(CH2CHCHCH2)*": "Ir to 4 Ir; C to 1 Ir (×2)", "Ir(CH2CHCHCH)*": "Ir to 4 Ir; C to 2 Ir; C to 1 Ir", "H*": "H to 2 Ir"}, "along_the_path": {"before": {"eV_against_the_top_on_the_structures_mesh": -0.15, "parting_C9–H11_Å": 1.15, "bonded": "Ir to 4 Ir; C to 1 Ir (×2); C to 2 Ir"}, "top": {"eV_against_the_top_on_the_structures_mesh": 0.0, "parting_C9–H11_Å": 1.49, "bonded": "Ir to 4 Ir; C to 1 Ir (×2); C to 2 Ir; H to 1 Ir"}, "after": {"eV_against_the_top_on_the_structures_mesh": -0.6, "parting_C9–H11_Å": 2.77, "bonded": "Ir to 4 Ir; C to 1 Ir (×2); C to 2 Ir; H to 2 Ir"}}, "at_the_top": {"bonds_to_the_slab_Å": {"Ir1–Ir(s)": [2.49, 2.52, 2.54, 2.65], "C5–Ir(s)": [2.2], "C7–Ir(s)": [2.23], "C9–Ir(s)": [2.13, 2.14], "H11–Ir(s)": [1.67]}, "own_bonds_Å": {"Ir1–C2": 2.06, "C2–C5": 1.5, "C5–C7": 1.47, "C7–C9": 1.44}, "bader_charge_e": -0.18, "bader_charges_e": {"Ir1": 0.08, "C2": -0.15, "C5": -0.07, "C7": -0.06, "C9": -0.23}, "work_function_eV": {"clean": 5.81, "with_it": 4.85}, "d_band_centre_of_the_bonded_atoms_when_clean_eV": -2.02, "largest_move_of_a_slab_atom_Å": 0.23, "wavenumbers_cm-1": "756i 90 106 114 148 193 263 338 358 453 478 533 551 601 617 824 850 917 944 996 1047 1068 1167 1199 1238 1364 1368 1901 2902 2919 2985 3012 3030", "structure_Å": "Ir1 0.00 0.00 1.67; C2 -1.01 1.09 3.10; H3 -0.27 1.68 3.67; H4 -1.53 0.37 3.76; C5 -1.93 1.90 2.24; H6 -2.99 1.60 2.32; C7 -1.74 3.36 2.18; H8 -0.98 3.77 2.85; C9 -2.71 4.30 1.69; H10 -2.73 5.27 2.18; H11 -4.11 3.80 1.81; Ir(s) -1.32 -1.45 0.06; Ir(s) -1.48 1.36 0.16; Ir(s) 1.45 -1.51 0.04; Ir(s) 1.43 1.26 0.08; Ir(s) -1.28 4.06 0.11; Ir(s) -4.17 4.03 0.16"}}, "run_times": ["a search for a fragment's poses with the learned potential PET-MAD (91 atoms): 648 s on 16 vCPUs (Intel Xeon).", "a search for a step's saddles with the learned potential PET-MAD (91 atoms): 856 s on 16 vCPUs (Intel Xeon).", "rev-vdW-DF2 search for a saddle and its ends in our DFT code, with the learned potential PET-MAD choosing the steps (91 atoms): 982 s on 16 vCPUs (AMD EPYC).", "rev-vdW-DF2 relaxation of a slab in our DFT code (80 atoms): 58 s on 16 vCPUs (Intel Xeon).", "rev-vdW-DF2 single point on a slab in our DFT code, with a search for lower electronic states, 3 runs (80 to 91 atoms): 29 to 969 s each on 16 vCPUs (AMD EPYC, Intel Xeon).", "r²SCAN+rVV10 single point on a slab in our DFT code, with a search for lower electronic states, 2 runs (80 to 91 atoms): 193 to 331 s each on 16 vCPUs (AMD EPYC).", "optB88-vdW single point on a slab in our DFT code, with a search for lower electronic states, 2 runs (80 to 91 atoms): 49 to 117 s each on 16 vCPUs (AMD EPYC, Intel Xeon).", "RPBE single point on a slab in our DFT code, with a search for lower electronic states, 2 runs (80 to 91 atoms): 56 to 58 s each on 16 vCPUs (AMD EPYC).", "searches for saddles and their ends with a learned potential, and not DFT (91 atoms): 22 s on one shared H100.", "rev-vdW-DF2 force constants of an adsorbate by finite differences in our DFT code, 2 runs (91 atoms): 657 to 1,295 s each on 16 vCPUs (AMD EPYC, Intel Xeon)."]}